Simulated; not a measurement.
{"material": "amorphous SiO₂/largely crystalline HfO₂ with an oxide layer of 50% Ca and 50% Po", "family": "dipole layers between amorphous silica and largely crystalline hafnia", "design": {"dopant": "Ca", "codopant": "Po", "share": 50}, "added_cations_1e14_per_cm2": {"Ca": 3.63, "Po": 3.63}, "method": "Learned potentials made this structure. NEP89 quenched the two films, and PET-MAD relaxed them, and then, with every mass set to 25 u, melted the middle of the stack at 5000 K, held it at 3200 K for 4.5 ps, cooled it to 1400 K in 9 ps and then to 100 K, and relaxed it. r²SCAN at 500 eV (PAW, Γ point, dipole correction) then relaxed it for up to 12 steps, towards 0.12 eV/Å. Atoms tagged 0 stayed where the potentials put them, and those tagged 2 moved as one body. The undoped stacks' and crystalline oxides' values were calculated beforehand in the DFT code, with the same PAW files. A threshold shift is the vacuum step of a blank, which is the same stack with a layer of HfO₂, less this stack's.", "check_against_measurements": "This method missed its check: for six elements, differences between mean shifts were 0.32 V off, where 0.25 was allowed and predicting no change gives 0.44. That supports a large change's direction, and not its size. The other quantities are unchecked. No measured shift was compared for Ca. No measured shift was compared for Po.", "limits": "There is no silicon channel, gate metal or fixed charge, and the layer was put at the interface by hand. The potentials have no explicit long-range electrostatics. PET-MAD's energies favour large dipoles more than r²SCAN's do, so it probably exaggerates differences between layers. The slab's free faces can set its gap. The melt's height is fixed by an assumed volume for each oxide, which the added thickness mostly repeats.", "note": "This is one small glass. Its step scatters from glass to glass by 0.6 to 1.2 V, depending on the layer, so only the mean of many is a prediction. A state's shares are as the DFT code divides it among the atoms, and another division would give other shares.", "zero_of_the_shifts": "The blank only adds HfO₂ to HfO₂, which should shift nothing, yet its vacuum step lies 0.26 ± 0.05 V from that of the stack with no layer, for an unknown cause. So the zero of these shifts is unsure by about that much, and those from the blank were mostly more negative than the measured ones.", "threshold_shift_of_all_cells_V": {"mean": -0.968, "standard_error": 0.074, "cells": 127, "mean_from_the_stack_with_no_layer": -0.707}, "r2SCAN": {"vacuum_step_hafnia_less_silica_eV": -0.745, "slab_gap_eV": 3.542, "highest_filled_state_shares": {"O": 0.81, "Si": 0.02, "Hf": 0.0, "Po": 0.16, "Ca": 0.0}, "lowest_empty_state_shares": {"O": 0.47, "Si": 0.03, "Hf": 0.02, "Po": 0.47, "Ca": 0.02}, "threshold_shift_V": -1.085, "largest_force_left_eV_per_angstrom": 0.111, "dopants": {"Ca": {"effective_coordination_number": 5.03, "oxygen_bond_angstrom": 2.361, "share_of_its_oxygens_on_Si": 0.5, "share_of_its_oxygens_on_Hf": 0.61}, "Po": {"effective_coordination_number": 3.81, "oxygen_bond_angstrom": 2.095, "share_of_its_oxygens_on_Si": 0.64, "share_of_its_oxygens_on_Hf": 0.29}}, "Si_O_Si_bridges": 38, "oxygens_on_one_Si": 20, "O_O_bonds": 0}, "structure_from_the_learned_potentials": {"cell_angstrom": [10.5, 10.5, 29.0], "elements": "O O Si O O Si O O O O Si Si O Si O O Si Si Si O Si O O O Si Si O O O O Si Si O O O O Si O O O O O Si O Si Si O Si O O O O Si O O O O O O O O Si O Si Si Si O O Si O O O O O Hf O O O O O O Hf Hf Hf Hf O Hf Hf O O O O O O O Hf O Hf O O O O O O Hf O Hf Hf O O Hf O Hf O O O O O Hf Hf Hf O O Hf O O O Hf O O O Hf Hf O O Hf O O O O Hf Hf O O Po Ca O O O O O O Ca O O O Po O O Po O Ca Po Ca", "tags": "10011100110111100111001010010100011010000001010000110001011001111111010121122121211112211111222221211221122211222122111111112222111221221211222211111111111111111111", "positions_angstrom": [[9.658, 7.615, 18.23], [4.109, 6.675, 7.332], [1.584, 4.051, 7.855], [3.494, 3.357, 11.208], [9.927, 5.272, 11.273], [0.397, 4.485, 12.312], [2.352, 7.379, 5.578], [8.678, 5.124, 7.472], [4.708, 1.292, 10.121], [8.305, 3.731, 9.472], [1.629, 8.667, 6.299], [8.835, 6.426, 11.693], [9.478, 0.101, 11.838], [1.58, 8.815, 9.501], [2.934, 9.412, 13.124], [1.655, 8.47, 7.925], [7.398, 9.168, 8.388], [2.084, 3.1, 10.464], [4.903, 2.569, 11.099], [3.455, 8.956, 16.219], [3.836, 0.393, 6.157], [2.869, 3.189, 7.387], [3.667, 6.496, 14.133], [0.127, 3.354, 7.691], [2.117, 8.34, 16.907], [7.943, 5.652, 6.108], [7.91, 9.407, 5.288], [1.688, 7.529, 10.444], [6.96, 10.434, 7.468], [5.575, 6.346, 16.348], [5.672, 6.67, 7.751], [6.789, 10.482, 5.847], [5.194, 10.15, 5.607], [0.168, 9.579, 9.768], [1.777, 4.306, 9.44], [5.534, 3.272, 6.513], [9.327, 9.467, 10.697], [0.074, 8.82, 5.811], [6.182, 8.06, 8.447], [6.534, 6.389, 6.42], [7.602, 4.289, 5.236], [2.514, 9.981, 5.905], [3.943, 3.288, 6.157], [2.892, 9.78, 9.765], [9.007, 8.393, 6.014], [6.672, 7.549, 16.388], [3.984, 0.674, 7.762], [2.973, 6.073, 6.326], [8.116, 2.613, 7.138], [3.692, 1.853, 5.403], [10.006, 3.772, 13.482], [2.179, 1.718, 9.626], [9.042, 3.619, 7.986], [3.614, 4.779, 5.503], [7.008, 1.477, 5.203], [0.826, 3.072, 11.512], [8.846, 6.849, 5.461], [2.39, 3.535, 14.815], [3.983, 2.552, 16.561], [8.65, 8.45, 7.612], [5.913, 5.393, 8.72], [3.436, 0.714, 9.285], [5.341, 1.98, 12.52], [5.999, 2.503, 13.933], [2.593, 2.227, 15.794], [6.947, 4.72, 9.858], [9.134, 7.911, 11.144], [6.074, 3.579, 10.616], [7.038, 2.917, 5.972], [7.961, 9.741, 9.789], [1.665, 5.462, 7.077], [5.376, 3.963, 14.313], [0.449, 5.975, 23.791], [9.333, 5.919, 20.108], [2.687, 4.406, 19.681], [8.089, 7.716, 21.782], [5.368, 0.721, 21.977], [1.28, 1.848, 16.626], [8.133, 2.464, 23.737], [0.949, 1.139, 19.15], [0.443, 2.475, 23.796], [5.366, 9.601, 18.211], [2.881, 7.639, 19.629], [0.102, 5.856, 18.262], [5.488, 5.911, 18.481], [0.442, 9.478, 23.797], [6.841, 4.216, 23.364], [8.191, 7.695, 19.654], [6.474, 0.932, 17.873], [4.489, 7.746, 18.427], [0.72, 7.965, 13.339], [6.748, 9.486, 19.624], [8.089, 4.214, 21.779], [8.133, 9.461, 23.743], [5.368, 4.221, 21.974], [1.591, 7.726, 23.368], [0.118, 0.723, 21.98], [2.718, 0.627, 19.66], [2.839, 7.732, 21.781], [3.702, 2.48, 19.986], [9.235, 9.494, 20.137], [8.089, 0.713, 21.784], [5.368, 7.724, 21.976], [9.216, 2.494, 20.036], [5.163, 2.52, 18.292], [0.116, 7.726, 21.982], [4.253, 2.472, 22.263], [6.839, 7.716, 23.367], [9.278, 9.634, 14.775], [9.336, 2.685, 16.032], [1.589, 0.726, 23.372], [8.138, 5.96, 23.737], [9.504, 2.47, 22.266], [6.601, 2.444, 19.922], [5.692, 2.469, 23.791], [2.884, 9.477, 23.742], [1.499, 6.124, 19.835], [3.845, 9.454, 20.212], [7.88, 4.153, 19.638], [9.755, 7.735, 14.832], [10.345, 2.483, 17.956], [1.212, 3.973, 18.452], [10.245, 5.786, 15.964], [7.833, 0.802, 19.593], [2.84, 4.224, 21.778], [2.889, 5.976, 23.732], [2.887, 2.479, 23.74], [9.506, 5.97, 22.265], [0.797, 8.662, 16.064], [1.674, 5.326, 12.687], [4.059, 5.979, 20.169], [9.502, 9.473, 22.269], [6.838, 0.716, 23.369], [6.151, 9.11, 16.314], [5.696, 5.97, 23.788], [4.256, 5.973, 22.26], [6.518, 4.113, 18.027], [0.118, 4.221, 21.98], [4.055, 4.437, 18.249], [2.038, 9.152, 18.411], [1.594, 4.223, 23.366], [4.252, 9.473, 22.267], [5.691, 9.469, 23.795], [2.839, 0.73, 21.785], [3.888, 4.95, 15.372], [8.827, 2.237, 11.892], [7.026, 7.422, 17.985], [7.928, 7.269, 15.499], [2.086, 6.825, 17.489], [9.011, 0.875, 17.924], [7.482, 5.847, 10.895], [8.867, 6.469, 13.3], [0.693, 10.276, 13.72], [6.813, 5.927, 19.964], [4.052, 0.623, 18.209], [7.597, 2.674, 13.723], [4.234, 9.995, 14.582], [2.755, 0.9, 14.777], [9.224, 4.322, 18.089], [8.846, 4.413, 15.134], [5.786, 1.238, 14.917], [7.871, 0.679, 15.854], [2.423, 7.281, 12.47], [10.401, 9.718, 18.14]]}, "structure_after_r2SCAN": {"cell_angstrom": [10.5, 10.5, 29.0], "elements": "O O Si O O Si O O O O Si Si O Si O O Si Si Si O Si O O O Si Si O O O O Si Si O O O O Si O O O O O Si O Si Si O Si O O O O Si O O O O O O O O Si O Si Si Si O O Si O O O O O Hf O O O O O O Hf Hf Hf Hf O Hf Hf O O O O O O O Hf O Hf O O O O O O Hf O Hf Hf O O Hf O Hf O O O O O Hf Hf Hf O O Hf O O O Hf O O O Hf Hf O O Hf O O O O Hf Hf O O Po Ca O O O O O O Ca O O O Po O O Po O Ca Po Ca", "tags": "10011100110111100111001010010100011010000001010000110001011001111111010121122121211112211111222221211221122211222122111111112222111221221211222211111111111111111111", "positions_angstrom": [[9.529, 7.254, 18.144], [4.109, 6.675, 7.332], [1.584, 4.051, 7.855], [3.424, 3.266, 11.242], [9.905, 5.202, 11.24], [0.278, 4.32, 12.29], [2.352, 7.379, 5.578], [8.678, 5.124, 7.472], [4.686, 1.266, 10.087], [8.257, 3.706, 9.45], [1.629, 8.667, 6.299], [8.8, 6.343, 11.64], [9.468, -0.067, 11.907], [1.588, 8.771, 9.511], [2.884, 9.105, 13.052], [1.655, 8.47, 7.925], [7.398, 9.168, 8.388], [2.028, 3.031, 10.454], [4.855, 2.52, 11.09], [3.34, 8.649, 16.16], [3.836, 0.393, 6.157], [2.869, 3.189, 7.387], [3.581, 6.251, 14.123], [0.127, 3.354, 7.691], [2.003, 8.015, 16.839], [7.943, 5.652, 6.108], [7.91, 9.407, 5.288], [1.703, 7.478, 10.427], [6.96, 10.434, 7.468], [5.461, 5.965, 16.299], [5.672, 6.67, 7.751], [6.789, 10.482, 5.847], [5.194, 10.15, 5.607], [0.176, 9.54, 9.784], [1.782, 4.272, 9.448], [5.534, 3.272, 6.513], [9.333, 9.376, 10.697], [0.074, 8.82, 5.811], [6.182, 8.06, 8.447], [6.534, 6.389, 6.42], [7.602, 4.289, 5.236], [2.514, 9.981, 5.905], [3.943, 3.288, 6.157], [2.893, 9.746, 9.769], [9.007, 8.393, 6.014], [6.555, 7.174, 16.341], [3.984, 0.674, 7.762], [2.973, 6.073, 6.326], [8.116, 2.613, 7.138], [3.692, 1.853, 5.403], [9.814, 3.611, 13.402], [2.149, 1.676, 9.579], [9.042, 3.619, 7.986], [3.614, 4.779, 5.503], [7.008, 1.477, 5.203], [0.722, 2.948, 11.437], [8.846, 6.849, 5.461], [2.278, 3.219, 14.776], [3.893, 2.209, 16.495], [8.65, 8.45, 7.612], [5.913, 5.393, 8.72], [3.413, 0.679, 9.273], [5.32, 1.85, 12.462], [5.9, 2.239, 13.94], [2.506, 1.9, 15.72], [6.906, 4.673, 9.846], [9.132, 7.811, 11.069], [6.001, 3.559, 10.608], [7.038, 2.917, 5.972], [7.971, 9.718, 9.797], [1.665, 5.462, 7.077], [5.281, 3.687, 14.37], [0.327, 5.607, 23.716], [9.224, 5.54, 20.016], [2.567, 4.042, 19.61], [7.967, 7.348, 21.708], [5.246, 0.353, 21.903], [1.213, 1.479, 16.566], [8.011, 2.096, 23.662], [0.841, 0.766, 19.077], [0.321, 2.107, 23.722], [5.254, 9.225, 18.156], [2.777, 7.281, 19.571], [-0.004, 5.506, 18.172], [5.369, 5.545, 18.434], [0.32, 9.11, 23.723], [6.719, 3.848, 23.289], [8.081, 7.337, 19.584], [6.36, 0.557, 17.802], [4.35, 7.374, 18.335], [0.666, 7.688, 13.347], [6.64, 9.128, 19.563], [7.967, 3.846, 21.704], [8.011, 9.093, 23.668], [5.246, 3.853, 21.899], [1.469, 7.358, 23.294], [-0.004, 0.355, 21.906], [2.612, 0.261, 19.584], [2.717, 7.364, 21.707], [3.583, 2.118, 19.896], [9.122, 9.129, 20.06], [7.967, 0.345, 21.71], [5.246, 7.356, 21.901], [9.109, 2.144, 19.948], [5.045, 2.148, 18.222], [-0.006, 7.358, 21.907], [4.131, 2.103, 22.189], [6.717, 7.348, 23.292], [9.126, 9.296, 14.742], [9.302, 2.33, 15.934], [1.467, 0.358, 23.297], [8.016, 5.592, 23.663], [9.382, 2.102, 22.191], [6.49, 2.083, 19.846], [5.57, 2.101, 23.716], [2.762, 9.109, 23.667], [1.397, 5.776, 19.729], [3.761, 9.091, 20.125], [7.78, 3.796, 19.557], [9.642, 7.421, 14.803], [10.254, 2.112, 17.875], [1.079, 3.615, 18.397], [10.192, 5.44, 15.895], [7.72, 0.445, 19.524], [2.718, 3.856, 21.703], [2.768, 5.608, 23.658], [2.765, 2.111, 23.665], [9.384, 5.602, 22.19], [0.69, 8.405, 16.012], [1.569, 5.083, 12.759], [3.945, 5.616, 20.097], [9.38, 9.105, 22.194], [6.716, 0.348, 23.294], [6.037, 8.731, 16.231], [5.574, 5.601, 23.713], [4.134, 5.604, 22.185], [6.398, 3.756, 17.959], [-0.004, 3.852, 21.905], [3.918, 4.092, 18.169], [1.922, 8.783, 18.361], [1.472, 3.855, 23.292], [4.13, 9.105, 22.192], [5.569, 9.101, 23.72], [2.717, 0.362, 21.71], [3.745, 4.665, 15.337], [8.73, 2.024, 11.964], [6.872, 7.091, 17.947], [7.856, 6.837, 15.535], [1.956, 6.476, 17.348], [8.897, 0.523, 17.846], [7.435, 5.8, 10.874], [8.741, 6.356, 13.236], [0.618, 9.974, 13.782], [6.705, 5.562, 19.899], [3.94, 0.252, 18.131], [7.508, 2.397, 13.804], [4.136, 9.668, 14.541], [2.692, 0.592, 14.686], [9.091, 3.973, 17.95], [8.758, 4.087, 15.187], [5.664, 0.903, 14.825], [7.744, 0.345, 15.795], [2.355, 7.019, 12.455], [10.282, 9.363, 18.08]]}, "run_times": ["melt and quench of 2 cells with the learned potential PET-MAD, 64 runs (164 atoms): 1,978 to 8,835 s each on 4 vCPUs (AMD EPYC, Intel Xeon).", "r²SCAN relaxation, 127 runs (164 atoms): 495 to 2,556 s each on 16 vCPUs (AMD EPYC, Intel Xeon).", "HSE06 single point, 4 runs (164 atoms): 1,406 to 2,789 s each on 16 vCPUs (Intel Xeon)."]}